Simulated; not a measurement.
{"material": "amorphous Hf₅₅Ba₃₉La₆ oxide", "nominal_atomic_percent": {"Ba": 15.12, "Hf": 21.32, "La": 2.33, "O": 61.24}, "how_its_cells_were_made": "The learned potential PET-MAD-S 1.6 cooled 6 melts of about 99 atoms (starting temperature 4400 to 4500 K) at 98 to 99 K/ps, with its pressure corrected to DFT's, to 45% of their starting temperature, and then to 300 K in a few ps. VASP, in r²SCAN+rVV10 without spin, then relaxed each glass's atoms and volume at 0 K. Springs kept the hot anions from pairing. So fast a quench leaves more disorder than a real glass has, and the composition may really crystallise or unmix.", "cells": 6, "density": {"method": "The volume that VASP's r²SCAN+rVV10 gave after the learned potential's quench.", "known_error": "It was 4% from the measured density (root mean square) in 45 oxide glasses and dense films.", "g_per_cm3": 7.3}, "thermal_conductivity": {"method": "Calculated by the harmonic theory of Allen and Feldman, in r²SCAN+rVV10 without spin, by our plane-wave PAW DFT code. That relaxed each cell's atoms again at its volume, to 0.003 eV/Å, and found its force constants by perturbation theory, at 500 eV and Γ. They were interpolated to 4×4×4 wavevectors, with the long-ranged forces of the Born charges. A mode's diffusivity sums its couplings to the others by the heat flux, and we gave that sum's delta function a Gaussian's standard deviation of 0.83 to 0.91 meV, which is four spacings of the lower half of the modes. The modes have Bose–Einstein statistics, and the structure is frozen at every temperature. Anharmonicity, the long free paths of sound waves, any electrons' heat and a film's interfaces are left out.", "known_error": "It usually reads low, and it failed its check on films. For about 55 bulk oxide glasses at room temperature, it gave a median 0.8 of the measured value, and 0.65 to 1.1 for eight in ten. About a quarter of those were measured as diffusivities, which we multiplied by our own heat capacities. For 19 oxide and nitride films the median was 0.8 too, but that range was 0.5 to 1.6, and it predicted the changes between one laboratory's films no better than assuming none. In–Zn and In–Ga–Zn oxides read 0.45 to 0.75, and no oxide of Hf or Zr could be checked. Other temperatures are nearly unchecked, and the cold values can be much lower still, as Si₃N₄'s was at 100 K.", "numerical_tests": "In tests on three to fourteen oxide cells each, other k-points, a higher cutoff or HSE06 moved the value at 300 K by under 2%. Twice the atoms moved Al₂O₃'s by 2%, and SiO₂'s by −1 ± 8%. VASP's force constants, with our own sum, agreed within 3% in two cells.", "at_300_k_w_per_m_k": 0.591, "its_standard_error_over_the_cells": 0.009, "by_cell_at_300_k_w_per_m_k": {"1": 0.586, "2": 0.593, "3": 0.593, "4": 0.557, "5": 0.629, "6": 0.588}, "thermal_diffusivity_at_300_k_mm2_per_s": 0.288, "by_temperature_w_per_m_k": {"100 K": 0.338, "150 K": 0.437, "200 K": 0.508, "250 K": 0.557, "300 K": 0.591, "400 K": 0.632, "500 K": 0.655, "600 K": 0.668}}, "minimum_thermal_conductivity": {"method": "Cahill and Pohl's formula, for comparison, with the speeds of sound from Voigt's averages of VASP's r²SCAN+rVV10 elastic constants. For those a learned potential proposed how the ions follow a strain.", "known_error": "For about 75 oxides and nitrides, the value at 300 K was a median 1.0 times the measured one, and 0.7 to 1.6 for eight in ten. Such cells' Young's moduli average about a fifth under the measured ones, so the speeds are probably a tenth low.", "longitudinal_and_transverse_speeds_km_per_s": [3.96, 2.04], "at_300_k_w_per_m_k": 0.65, "at_high_temperature_w_per_m_k": 0.7}, "thermodynamics": {"method": "Our harmonic sums over the same r²SCAN+rVV10 modes of our DFT code, at constant volume.", "known_error": "They weren't checked against measurements. They leave out anharmonicity, expansion, the glass transition and the configurational entropy.", "heat_capacity_j_per_g_k": {"100 K": 0.142, "150 K": 0.196, "200 K": 0.234, "250 K": 0.262, "300 K": 0.281, "400 K": 0.306, "500 K": 0.319, "600 K": 0.327}, "vibrational_entropy_at_300_k_j_per_k_and_mole_of_atoms": 25.2, "zero_point_energy_mev_per_atom": 56.6}, "vibrations": {"method": "Our sums over the same harmonic r²SCAN+rVV10 modes and Allen–Feldman diffusivities of our DFT code, with the cells pooled. A participation ratio is 1 where all atoms share a mode's energy equally.", "known_error": "They weren't checked against measurements. In four cells of various glasses, VASP's wavenumbers agreed within about 5 cm⁻¹ (root mean square). So small a cell describes the lowest band poorly, and overstates a localised mode's participation ratio.", "columns": ["per cent of the modes", "their mean diffusivity in mm²/s", "per cent of the conductivity at 300 K", "their mean participation ratio at Γ", "per cent of the infrared intensity at Γ, by the Born charges of every cell"], "by_wavenumber_per_cm": {"0 to 50": [4.1, 0.57, 10.1, 0.2, 0.3], "50 to 100": [13.6, 0.381, 22.0, 0.25, 1.3], "100 to 150": [12.6, 0.31, 16.3, 0.29, 3.1], "150 to 200": [9.4, 0.211, 8.1, 0.32, 3.9], "200 to 250": [8.0, 0.175, 5.4, 0.31, 5.4], "250 to 300": [7.4, 0.227, 6.2, 0.29, 13.5], "300 to 350": [6.8, 0.285, 6.8, 0.3, 19.0], "350 to 400": [6.5, 0.293, 6.3, 0.28, 11.1], "400 to 450": [5.9, 0.282, 5.1, 0.26, 10.7], "450 to 500": [5.7, 0.257, 4.2, 0.22, 9.4], "500 to 550": [5.4, 0.262, 3.7, 0.22, 8.2], "550 to 600": [4.6, 0.266, 2.9, 0.21, 6.8], "600 to 650": [2.9, 0.251, 1.5, 0.17, 3.6], "650 to 700": [2.8, 0.176, 0.9, 0.19, 1.3], "700 to 750": [2.6, 0.084, 0.4, 0.13, 1.3], "750 to 800": [1.4, 0.035, 0.1, 0.06, 1.0], "800 to 850": [0.2, 0.044, 0.0, 0.03, 0.1]}}, "dielectric_response": {"method": "Perturbation theory in r²SCAN+rVV10 by our DFT code, on a shifted 2×2×2 mesh, with the ions' part from the harmonic modes at Γ. One soft mode can dominate that part in a cell, so these are medians over every cell.", "known_error": "These weren't themselves checked against measurements. In 356 oxide cells both constants were a median 2% above those of a method in VASP, whose static constant erred by about 25% against measured oxides. That one was 1.6 to 1.8 times too high for five of nine films with much La or Zr, and only 0.4 to 0.6 of the four highest measured constants, those of Nb₂O₅, SrTa₂O₆, LaLuO₃ and a bismuth borate.", "electronic_dielectric_constant": 3.78, "static_dielectric_constant": 16.4, "mean_born_charges_e": {"Ba": 2.75, "Hf": 4.53, "La": 4.0, "O": -2.41}}, "run_times": ["r²SCAN+rVV10 relaxation, perturbation theory with a field and Allen–Feldman sums in our DFT code, 6 runs (98 to 103 atoms): 694 to 1,164 s each on 16 vCPUs (AMD EPYC)."]}